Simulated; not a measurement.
{"formula": "Mg8B5N10I", "space_group": "Imma", "property": "point defect", "of": {"defect": "Be on B's site", "site": ["B", "8h", 0, 0.1138, 0.0994]}, "method": {"name": "DD-RSH-CAM supercell at one k-point, with the atoms held where r²SCAN left them after a search in PBEsol, and corrected for its size", "program": "VASP 6.6.1, with our DFT code for the band gap and the permittivities, and pydefect 0.10.1 for the correction", "known_error": "Four deep acceptors' levels were 0.4 to 1.2 eV deeper than measured."}, "notes": ["VASP then ran DD-RSH-CAM on three of the defect's structures and on the perfect cell, with the atoms held. Those are the states that were stable in r²SCAN or might become so, and the hybrid hasn't tested any other charge. The valence-band top is the perfect cell's highest level, moved by r²SCAN's step from its k-point to the true top, and the gap of 5.4 eV is DD-RSH-CAM's by our DFT code. These values leave out spin–orbit coupling, which hardly changes the ground state's gap. DD-RSH-CAM's share of exact exchange falls from 100% at short range to 31% at long range, which is the inverse of the crystal's electronic permittivity, and is half way between at 0.4 Å.", "Only the nearest neighbours are listed, so longer bonds may be left out.", "The remaining notes are on the crystal's structure and ground state.", "The gap in r²SCAN is typically 20 to 30% too narrow, by our tests."], "caution": "Some of these results are doubtful; see the notes after them.", "structure": {"cell": {"a": 9.347, "b": 13.526, "c": 11.18}, "sites": [["Mg", "8f", 0.2487, 0, 0], ["Mg", "8g", 0.25, 0.0657, 0.25], ["Mg", "8g", 0.25, 0.6452, 0.25], ["Mg", "8i", 0.2039, 0.25, 0.0252], ["B", "4e", 0, 0.25, 0.8463], ["B", "8h", 0, 0.0443, 0.6481], ["B", "8h", 0, 0.1138, 0.0994], ["N", "8i", 0.1425, 0.25, 0.8492], ["N", "16j", 0.1424, 0.0432, 0.65], ["N", "16j", 0.1431, 0.1152, 0.0972], ["I", "4e", 0, 0.25, 0.4031]], "relaxed_in": "r²SCAN", "starting_structure": "a measured one from the Crystallography Open Database"}, "values": {"host_band_gap_eV": 5.37, "stable_charges": [0, -1], "further_charges_may_be_stable": true, "transition_levels": [{"charges": "0/-1", "above_valence_band_eV": 1.92, "below_conduction_band_eV": 3.44}]}, "ground_state": {"method": "r²SCAN", "program": "our DFT code", "energy_above_hull_meV_per_atom": 13, "magnetic_order": "none"}, "notes_on_the_results": {"notes": ["Charges from +1 to −1 were calculated, in a supercell of 96 atoms whose images lie 9.9 Å apart. There, at one mean-value k-point, away from Γ, VASP relaxed ten defect structures with PBEsol, and then, with r²SCAN, the best at each charge that the defect held. A relaxation stops, often at its first step in the second functional, once it is predicted to gain under 4 meV more in the first or 8 meV in the second, and that gain is counted. One that runs out of steps may have up to 50 meV left. The size correction (after Kumagai and Oba) uses a static permittivity of 5.2 to 7.2 by axis. Of three sites it is on the one that is lowest at a charge of −1, by 0.13 and 0.44 eV in PBEsol. Its other charges were started only there, and on another site its levels may differ.", "As the Fermi level rises through the gap, the defect's charge goes from 0 to −1. (0/−1) lies 1.92 eV above the valence-band top and 3.44 eV below the conduction-band bottom. No positive state was found to be stable in the gap (but no starting structure put a second hole into the first one's distortion).", "Counting from the valence-band top, the study from r²SCAN's energies, in HSE06's gap of 3.9 eV, has (0/−1) at 1.48 eV. That puts (0/−1) 2.45 eV below HSE06's conduction-band bottom. That study's energy at a charge of 0 isn't plain r²SCAN's, whose self-interaction tends to spread a carrier. The trapped hole's energy is taken from its orbital, as calculated in the same structure without that carrier.", "At a charge of −1, it has 2 N at 1.51 Å, where B had 2 N at 1.34 Å. At a charge of 0, with one unpaired electron and 77% of the atoms' spin on two N, it has 2 N at 1.50 Å, where B had 2 N at 1.34 Å.", "At a charge of 0, DD-RSH-CAM leaves a force of 1.2 eV/Å, net of any in the perfect cell, on an atom, so that state might gain up to some tenths of an eV by relaxing. With self-interaction taken out, the study in r²SCAN traps a hole 1.48 eV from the valence-band top, at a charge of 0. Methods can differ by half an eV or more on such a carrier, even on one structure."]}, "run_times": {"this_property": ["Our DFT code, r²SCAN DFPT permittivity and Born charges with their ground state (48 atoms, 16 k-points, further k-points of its own for the field's response): 1.8 min on 16 vCPUs (Intel Xeon).", "Our DFT code, RPA@r²SCAN dielectric matrix at one q-point with its ground state (48 atoms, 1 k-point, 2,948 empty bands, 100 eV screening cutoff): 2.1 min on 16 vCPUs (AMD EPYC).", "Our DFT code, DD-RSH-CAM single point (48 atoms, 2×2×2 k-mesh): 5.3 min on 16 vCPUs (Intel Xeon).", "Our DFT code, HSE06 single point (48 atoms, 2×2×2 k-mesh): 2.1 min on 16 vCPUs (Intel Xeon).", "Our DFT code, r²SCAN single point with band energies (48 atoms, 3×3×3 k-mesh, bands at 4 k-points): 8 s on 16 vCPUs (AMD EPYC).", "Our DFT code, r²SCAN DFPT Γ-point phonons, permittivity and Born charges with their ground state (48 atoms, 16 k-points, further k-points of its own for the field's response): 1.8 min on 16 vCPUs (AMD EPYC).", "pydefect, finite-size charge corrections, 15 runs: 2 to 6 s each on 4 vCPUs (AMD EPYC), summing to 52 s.", "Its runs, timed or not, include those on the perfect crystal, and the semilocal search for the defect's structures."]}}